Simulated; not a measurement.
{"material": "amorphous SiO₂/largely crystalline HfO₂ with an oxide layer of 75% Dy and 25% Lu", "family": "dipole layers between amorphous silica and largely crystalline hafnia", "design": {"dopant": "Dy", "codopant": "Lu", "share": 25}, "added_cations_1e14_per_cm2": {"Dy": 5.44, "Lu": 1.81}, "method": "Learned potentials made this structure. NEP89 quenched the two films, and PET-MAD relaxed them, and then, with every mass set to 25 u, melted the middle of the stack at 5000 K, held it at 3200 K for 4.5 ps, cooled it to 1400 K in 9 ps and then to 100 K, and relaxed it. r²SCAN in our DFT code at 500 eV (PAW, Γ point, dipole correction) then relaxed it for up to 12 steps, towards 0.12 eV/Å. Atoms tagged 0 stayed where the potentials put them, and those tagged 2 moved as one body. The undoped stacks' and crystalline oxides' values were calculated beforehand in our DFT code, with the same PAW files. A threshold shift is the vacuum step of a blank, which is the same stack with a layer of HfO₂, less this stack's. The learned potential is poor for open 4f shells, so it melted Y in place of Dy, and only the DFT relaxation tells the two apart. There Dy is trivalent, with its 4f electrons held in the core, so their levels are left out of the gap.", "check_against_measurements": "This method missed its check: for six elements, differences between mean shifts were 0.32 V off, where 0.25 was allowed and predicting no change gives 0.44. That supports a large change's direction, and not its size. The other quantities are unchecked. Measured with Dy alone, in other stacks: about −0.25 V from a 1 nm cap, of which an unknown share reached the interface (Van Elshocht et al., Journal of Vacuum Science and Technology B 27, 209, 2009). No measured shift was compared for Lu.", "limits": "There is no silicon channel, gate metal or fixed charge, and the layer was put at the interface by hand. The potentials have no explicit long-range electrostatics. PET-MAD's energies favour large dipoles more than r²SCAN's do, so it probably exaggerates differences between layers. The slab's free faces can set its gap. The melt's height is fixed by an assumed volume for each oxide, which the added thickness mostly repeats.", "note": "This is one small glass. Its step scatters from glass to glass by 0.6 to 1.2 V, depending on the layer, so only the mean of many is a prediction. A state's shares are as our DFT code divides it among the atoms, and another division would give other shares.", "caution": "Some of these results are doubtful; see the notes after them.", "zero_of_the_shifts": "The blank only adds HfO₂ to HfO₂, which should shift nothing, yet its vacuum step lies 0.26 ± 0.05 V from that of the stack with no layer, for an unknown cause. So the zero of these shifts is unsure by about that much, and those from the blank were mostly more negative than the measured ones.", "threshold_shift_of_all_cells_V": {"mean": -0.38, "standard_error": 0.07, "cells": 128, "mean_from_the_stack_with_no_layer": -0.116}, "r2SCAN": {"vacuum_step_hafnia_less_silica_eV": 0.404, "slab_gap_eV": 3.322, "highest_filled_state_shares": {"Si": 0.0, "O": 0.95, "Hf": 0.04, "Dy": 0.0, "Lu": 0.0}, "lowest_empty_state_shares": {"Si": 0.17, "O": 0.67, "Hf": 0.02, "Dy": 0.1, "Lu": 0.05}, "threshold_shift_V": -2.321, "largest_force_left_eV_per_angstrom": 1.322, "dopants": {"Dy": {"effective_coordination_number": 5.27, "oxygen_bond_angstrom": 2.247, "share_of_its_oxygens_on_Si": 0.46, "share_of_its_oxygens_on_Hf": 0.61}, "Lu": {"effective_coordination_number": 5.2, "oxygen_bond_angstrom": 2.232, "share_of_its_oxygens_on_Si": 0.91, "share_of_its_oxygens_on_Hf": 0.27}}, "Si_O_Si_bridges": 41, "oxygens_on_one_Si": 15, "O_O_bonds": 0}, "structure_from_the_learned_potentials": {"cell_angstrom": [10.5, 10.5, 29.0], "elements": "Si Si O O Si O Si O O O O O Si O O O Si O O O O Si O O Si O O O O O Si O O O O O O Si O O Si O O O Si O O O O O O Si O Si O O O Si O Si Si O Si Si Si Si Si O Si O Si O O O O Hf O Hf O O Hf O O Hf Hf Hf O Hf Hf O Hf O O O O O O O O Hf Hf O O O Hf Hf O Hf O O O O O Hf O O Hf Hf O O O Hf O O O O O Hf O O O Hf Hf O O O O Hf Hf Hf O O O O O O Dy Dy O Lu Lu O O Dy O Dy O Dy O O O O Dy O", "tags": "11101100101010010100111100111001100011101110011100100000011110100000011022212222111112112111122221212221221222112112221111211121112221221121212111111111111111111111", "positions_angstrom": [[0.547, 4.995, 11.264], [3.429, 4.743, 10.839], [9.532, 7.886, 9.78], [8.092, 8.083, 7.658], [0.184, 2.733, 9.006], [9.92, 6.981, 15.849], [3.524, 4.917, 7.684], [3.116, 3.634, 6.739], [1.759, 8.759, 9.656], [4.098, 6.416, 5.192], [4.339, 3.497, 11.41], [0.769, 2.7, 5.763], [0.484, 8.182, 10.478], [2.774, 8.664, 6.162], [2.64, 6.227, 7.325], [7.729, 1.35, 9.54], [5.498, 5.743, 5.824], [0.168, 4.134, 9.904], [1.29, 6.825, 5.236], [4.812, 10.078, 5.756], [3.883, 6.168, 11.38], [4.07, 0.318, 14.885], [8.003, 6.146, 11.323], [3.346, 0.192, 10.875], [6.309, 0.128, 5.95], [5.06, 5.32, 7.331], [4.325, 8.521, 10.192], [5.907, 6.485, 9.826], [3.353, 4.627, 9.257], [6.863, 2.955, 7.393], [2.055, 2.389, 6.719], [5.32, 2.241, 9.316], [5.745, 7.835, 12.213], [10.346, 6.828, 7.577], [1.585, 2.335, 8.277], [8.13, 5.674, 8.671], [1.007, 1.282, 12.431], [7.587, 0.811, 11.07], [6.306, 1.688, 11.638], [6.619, 6.899, 5.768], [10.465, 0.676, 11.426], [10.494, 1.411, 9.951], [7.208, 7.083, 16.471], [3.594, 10.123, 8.191], [2.75, 7.057, 5.931], [4.609, 1.397, 13.644], [6.83, 4.06, 10.506], [7.057, 9.834, 11.385], [6.418, 1.572, 5.191], [9.166, 7.465, 5.336], [8.936, 1.03, 11.909], [3.431, 10.082, 6.585], [10.021, 4.987, 5.826], [7.791, 7.989, 6.051], [2.642, 0.963, 6.221], [6.151, 4.342, 5.217], [6.517, 0.387, 7.535], [4.995, 7.251, 10.925], [10.183, 4.638, 12.536], [3.185, 9.61, 9.691], [5.701, 2.903, 10.754], [9.66, 3.036, 7.746], [7.223, 5.581, 10.027], [9.029, 7.041, 8.497], [10.364, 6.546, 5.966], [6.956, 3.012, 5.76], [6.589, 1.735, 8.421], [8.534, 3.008, 5.364], [9.867, 3.431, 6.171], [2.057, 4.373, 11.602], [8.365, 7.26, 15.404], [7.341, 9.453, 5.498], [5.919, 7.395, 23.803], [8.311, 9.144, 21.796], [3.111, 0.394, 23.75], [5.378, 3.732, 18.209], [5.59, 2.145, 21.992], [9.728, 0.391, 22.281], [5.918, 0.396, 23.803], [3.062, 9.146, 21.794], [0.098, 3.905, 18.438], [9.472, 2.123, 18.379], [9.424, 3.9, 20.202], [2.807, 2.172, 19.701], [8.016, 9.193, 19.645], [7.062, 9.144, 23.38], [1.465, 5.508, 17.57], [5.39, 0.432, 18.433], [4.477, 7.395, 22.276], [5.655, 3.822, 16.259], [0.215, 0.333, 18.512], [10.331, 0.541, 16.314], [6.878, 0.393, 19.973], [5.59, 5.644, 21.991], [3.061, 2.146, 21.794], [0.669, 0.392, 23.806], [3.061, 5.648, 21.794], [1.89, 3.51, 14.63], [8.359, 3.896, 23.755], [7.988, 2.172, 19.679], [1.814, 5.642, 23.381], [5.918, 3.896, 23.805], [0.339, 9.144, 21.993], [6.401, 3.692, 13.424], [7.064, 5.644, 23.381], [1.814, 2.143, 23.381], [4.215, 7.399, 20.124], [7.063, 2.144, 23.382], [0.669, 3.893, 23.809], [3.109, 3.895, 23.749], [4.205, 0.424, 20.14], [4.221, 3.854, 20.133], [8.311, 2.146, 21.797], [2.826, 9.089, 19.621], [9.298, 9.32, 18.07], [3.111, 7.395, 23.752], [9.726, 7.392, 22.281], [4.478, 3.896, 22.277], [1.686, 0.465, 19.933], [4.203, 9.443, 14.074], [9.384, 5.528, 18.226], [3.005, 5.685, 19.598], [0.339, 5.643, 21.994], [4.115, 2.134, 18.169], [8.124, 6.383, 14.014], [1.427, 9.256, 18.104], [0.338, 2.143, 21.996], [6.082, 2.481, 14.933], [1.491, 2.068, 17.878], [9.435, 0.314, 20.164], [0.67, 7.393, 23.806], [1.815, 9.142, 23.38], [9.726, 3.892, 22.282], [10.372, 3.616, 16.322], [8.36, 7.395, 23.756], [8.36, 0.393, 23.754], [6.698, 2.016, 18.071], [8.173, 5.734, 19.757], [4.478, 0.396, 22.278], [1.072, 1.992, 15.959], [5.589, 9.146, 21.99], [6.984, 7.354, 19.492], [8.311, 5.647, 21.796], [4.167, 9.253, 18.113], [6.787, 9.543, 17.835], [9.442, 7.463, 20.144], [0.167, 7.43, 18.181], [8.203, 10.401, 16.228], [1.764, 7.269, 19.682], [8.084, 4.662, 12.918], [4.927, 10.046, 12.205], [0.786, 6.648, 11.06], [6.952, 4.117, 19.463], [5.557, 7.543, 17.896], [7.77, 1.611, 15.062], [0.856, 5.266, 15.551], [2.568, 0.908, 15.05], [2.662, 2.406, 13.041], [1.694, 3.942, 19.714], [8.256, 8.778, 14.654], [5.155, 0.666, 16.03], [4.417, 5.585, 18.111], [7.909, 8.095, 12.545], [0.015, 9.465, 11.43]]}, "structure_after_r2SCAN": {"cell_angstrom": [10.5, 10.5, 29.0], "elements": "Si Si O O Si O Si O O O O O Si O O O Si O O O O Si O O Si O O O O O Si O O O O O O Si O O Si O O O Si O O O O O O Si O Si O O O Si O Si Si O Si Si Si Si Si O Si O Si O O O O Hf O Hf O O Hf O O Hf Hf Hf O Hf Hf O Hf O O O O O O O O Hf Hf O O O Hf Hf O Hf O O O O O Hf O O Hf Hf O O O Hf O O O O O Hf O O O Hf Hf O O O O Hf Hf Hf O O O O O O Dy Dy O Lu Lu O O Dy O Dy O Dy O O O O Dy O", "tags": "11101100101010010100111100111001100011101110011100100000011110100000011022212222111112112111122221212221221222112112221111211121112221221121212111111111111111111111", "positions_angstrom": [[0.535, 4.986, 11.23], [3.458, 4.67, 10.78], [9.505, 7.842, 9.827], [8.092, 8.083, 7.658], [0.163, 2.699, 9.012], [9.906, 7.177, 15.309], [3.524, 4.917, 7.684], [3.116, 3.634, 6.739], [1.742, 8.63, 9.482], [4.098, 6.416, 5.192], [4.305, 3.384, 11.275], [0.769, 2.7, 5.763], [0.521, 8.137, 10.418], [2.774, 8.664, 6.162], [2.64, 6.227, 7.325], [7.833, 1.263, 9.419], [5.498, 5.743, 5.824], [0.01, 4.069, 9.959], [1.29, 6.825, 5.236], [4.812, 10.078, 5.756], [3.844, 6.098, 11.365], [4.006, 0.395, 14.565], [8.145, 5.723, 11.406], [3.295, -0.074, 10.856], [6.309, 0.128, 5.95], [5.06, 5.32, 7.331], [4.32, 8.282, 9.927], [6.017, 6.285, 9.965], [3.314, 4.61, 9.213], [6.863, 2.955, 7.393], [2.055, 2.389, 6.719], [5.376, 2.102, 9.417], [5.665, 7.804, 12.127], [10.346, 6.828, 7.577], [1.585, 2.335, 8.277], [8.13, 5.674, 8.671], [0.82, 1.33, 12.509], [7.624, 0.573, 10.856], [6.312, 1.315, 11.52], [6.619, 6.899, 5.768], [10.452, 0.598, 11.419], [10.546, 1.376, 9.966], [7.225, 7.165, 16.272], [3.594, 10.123, 8.191], [2.75, 7.057, 5.931], [4.521, 1.4, 13.26], [6.946, 3.782, 10.16], [7.132, 9.562, 11.025], [6.418, 1.572, 5.191], [9.166, 7.465, 5.336], [8.897, 0.775, 11.82], [3.431, 10.082, 6.585], [10.021, 4.987, 5.826], [7.791, 7.989, 6.051], [2.642, 0.963, 6.221], [6.151, 4.342, 5.217], [6.517, 0.387, 7.535], [4.978, 7.134, 10.85], [10.368, 4.806, 12.689], [3.185, 9.426, 9.602], [5.853, 2.842, 10.942], [9.66, 3.036, 7.746], [7.332, 5.334, 10.068], [9.029, 7.041, 8.497], [10.364, 6.546, 5.966], [6.956, 3.012, 5.76], [6.589, 1.735, 8.421], [8.534, 3.008, 5.364], [9.867, 3.431, 6.171], [2.03, 4.297, 11.427], [8.286, 7.329, 15.124], [7.341, 9.453, 5.498], [5.695, 7.716, 23.052], [8.087, 9.465, 21.045], [2.887, 0.715, 22.999], [5.177, 4.073, 17.473], [5.366, 2.466, 21.241], [9.504, 0.712, 21.53], [5.694, 0.716, 23.052], [2.838, 9.467, 21.042], [-0.083, 4.174, 17.73], [9.269, 2.418, 17.581], [9.201, 4.169, 19.444], [2.621, 2.464, 18.965], [7.818, 9.48, 18.934], [6.839, 9.465, 22.629], [1.406, 5.746, 16.969], [5.246, 0.749, 17.793], [4.253, 7.716, 21.525], [5.543, 4.231, 15.462], [0.027, 0.628, 17.804], [10.147, 0.777, 15.592], [6.69, 0.726, 19.262], [5.366, 5.965, 21.24], [2.837, 2.467, 21.043], [0.445, 0.712, 23.055], [2.837, 5.969, 21.043], [2.082, 3.648, 14.209], [8.135, 4.217, 23.004], [7.817, 2.493, 18.93], [1.591, 5.963, 22.63], [5.694, 4.217, 23.054], [0.116, 9.464, 21.242], [6.372, 3.484, 12.558], [6.84, 5.965, 22.63], [1.59, 2.463, 22.63], [4.013, 7.722, 19.322], [6.84, 2.465, 22.63], [0.445, 4.214, 23.058], [2.886, 4.216, 22.998], [3.983, 0.741, 19.407], [4.019, 4.173, 19.346], [8.087, 2.467, 21.046], [2.637, 9.409, 18.887], [9.116, 9.622, 17.317], [2.887, 7.716, 23.001], [9.503, 7.713, 21.53], [4.254, 4.217, 21.526], [1.473, 0.776, 19.219], [4.238, 9.466, 13.907], [9.295, 5.792, 17.544], [2.747, 5.964, 18.817], [0.115, 5.964, 21.243], [3.952, 2.438, 17.41], [7.96, 6.268, 13.916], [1.25, 9.561, 17.384], [0.114, 2.464, 21.245], [5.918, 2.643, 14.462], [1.291, 2.365, 17.174], [9.221, 0.644, 19.404], [0.447, 7.713, 23.055], [1.592, 9.462, 22.629], [9.503, 4.213, 21.531], [10.243, 3.937, 15.488], [8.136, 7.716, 23.005], [8.136, 0.714, 23.003], [6.522, 2.346, 17.307], [7.966, 6.077, 18.991], [4.254, 0.717, 21.527], [0.916, 2.216, 15.269], [5.365, 9.466, 21.239], [6.758, 7.684, 18.897], [8.087, 5.968, 21.045], [3.984, 9.622, 17.359], [6.622, 9.81, 17.159], [9.233, 7.792, 19.37], [0.008, 7.723, 17.499], [8.045, 10.679, 15.585], [1.568, 7.581, 18.991], [8.353, 4.288, 13.384], [5.034, 10.018, 12.016], [0.83, 6.613, 10.996], [6.751, 4.453, 18.694], [5.315, 7.852, 17.314], [7.856, 2.37, 14.605], [0.981, 5.518, 14.891], [2.536, 1.001, 14.748], [2.641, 2.358, 12.65], [1.472, 4.206, 19.044], [8.025, 8.785, 14.268], [5.267, 0.907, 15.484], [4.214, 5.89, 17.352], [7.855, 7.8, 12.253], [0.2, 9.433, 11.376]]}, "notes_on_the_results": {"known_limit": "Where our DFT code holds a lanthanide's 4f shell in the core, it uses pslibrary's PAW files with an added f projector. That projector was set by agreement with VASP, so a repeat in VASP isn't wholly independent. "}, "run_times": ["melt and quench of 2 cells with the learned potential PET-MAD, 64 runs (164 atoms): 1,991 to 6,834 s each on 4 vCPUs (AMD EPYC, Intel Xeon).", "r²SCAN relaxation in our DFT code, 128 runs (164 atoms): 151 to 884 s each on 16 vCPUs (AMD EPYC, Intel Xeon).", "HSE06 single point in our DFT code, 4 runs (164 atoms): 485 to 964 s each on 16 vCPUs (AMD EPYC, Intel Xeon)."]}